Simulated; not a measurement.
{"formula": "Rb2Cu2NpTe4", "space_group": "C2/m", "property": "orbital make-up of the electronic states", "method": {"name": "r²SCAN+rVV10, with Löwdin's projections of the states", "program": "our DFT code", "known_error": "In our tests on 61 crystals, our DFT code and VASP agreed within 0.05 eV on a centre and 1 point on a share nine times in ten, but another choice of orbitals often changes a share by 10 to 60% of itself, and typically moves a centre by 0.1 eV, or by 0.3 for an early metal's d and 0.7 for a metal's p."}, "notes": ["Our DFT code projects the states on free atoms' orbitals, made orthogonal by Löwdin's method, and our own script averages over energy, so counts and shares are approximate.", "A shell's centre is the mean energy of the middle 80% of its filled states, over all its element's atoms, and its marks are the means around their 10% and 90% points. Its count includes its share of the bonds, so a formally empty shell has one too.", "Energies are from the valence-band top, and states are counted down to −12 eV, or −17 for Rb 4p, Np 6d, Te 5s and Te 5p. A shell may have gaps between its marks, so its centre is a mean and needn't be a level. Weight in a distant band can pull a mark far out, and the centre too.", "In reality the 5f states of Np are much changed by spin–orbit coupling and by correlation, which are left out, so their figures are only a rough guide.", "The shares of the highest filled and the lowest empty state are means over any states that are degenerate with them. Those within 0.3 eV can differ, since a flatter band nearby can outweigh that state.", "The rest of the states lies in shells that aren't named, such as most elements' outer s, or in no orbital, as between the atoms. Most metals' empty p shells aren't projected on, so their neighbours' counts and shares take in part of that weight.", "The d shell of Np is wide enough to take in part of the neighbours' states, so its weight in the filled states can be too high.", "These states are calculated without spin–orbit coupling, which would split Rb 4p and Te 5p.", "The remaining notes are on the crystal's structure and ground state.", "A partly filled 5f shell has several states in r²SCAN, and a calculation can end in one that is up to 0.1 eV per atom above the lowest, with another gap and another ranking of the magnetic orders.", "The ground state's moments on neptunium are the spins alone, without the orbital moments that spin–orbit coupling brings. The real moments on neptunium, and their order, may be quite different, or they may vanish.", "r²SCAN+rVV10 can choose the wrong magnetic order, or give one to a crystal that really has none."], "caution": "The crystal's structure or ground state is in some doubt; see the notes after the results.", "structure": {"cell": {"a": 15.854, "b": 4.36, "c": 8.569, "beta": 109.13}, "sites": [["Rb", "4i", 0.1356, 0, 0.5588], ["Cu", "4i", 0.3188, 0, 0.0111], ["Np", "2a", 0, 0, 0], ["Te", "4i", 0.2005, 0, 0.1729], ["Te", "4i", 0.4776, 0, 0.2355]], "relaxed_in": "r²SCAN+rVV10", "starting_structure": "a calculated one from the Alexandria database"}, "values": {"filled_shells": {"Rb 4p": {"electrons_per_atom": 6.0, "centre_eV": -11.81, "lower_mark_eV": -12.1, "upper_mark_eV": -11.3}, "Cu 3d": {"electrons_per_atom": 9.8, "centre_eV": -2.2, "lower_mark_eV": -3.2, "upper_mark_eV": -1.0}, "Np 6d": {"electrons_per_atom": 2.4, "centre_eV": null, "lower_mark_eV": null, "upper_mark_eV": -1.2}, "Np 5f": {"electrons_per_atom": 4.1, "centre_eV": -1.25, "lower_mark_eV": -2.1, "upper_mark_eV": -0.7}, "Te 5s": {"electrons_per_atom": 1.7, "centre_eV": -10.94, "lower_mark_eV": -11.9, "upper_mark_eV": -9.1}, "Te 5p": {"electrons_per_atom": 4.7, "centre_eV": -2.54, "lower_mark_eV": -4.2, "upper_mark_eV": -0.8}}, "shares_within_0.3_eV_of_the_valence_band_top_percent": {"Te 5p": 48, "Cu 3d": 31, "Np 5f": 13, "Np 6d": 4, "the rest": 2}, "shares_within_0.3_eV_of_the_conduction_band_bottom_percent": {"Np 5f": 71, "Te 5p": 18, "Cu 3d": 4, "Np 6d": 2, "Te 5s": 1, "the rest": 3}, "shares_of_the_highest_filled_state_percent": {"Te 5p": 45, "Np 5f": 28, "Cu 3d": 26, "the rest": 2}, "shares_of_the_lowest_empty_state_percent": {"Np 5f": 76, "Te 5p": 16, "Cu 3d": 3, "Te 5s": 1, "the rest": 4}}, "ground_state": {"method": "r²SCAN+rVV10", "program": "our DFT code", "energy_above_hull_meV_per_atom": 3, "magnetic_order": "antiferromagnetic"}, "notes_on_the_results": {"notes": ["Part of Np 6d lies far down, among the s bands, which pull its lower mark down to −10.9 eV, and can pull its centre too, which comes out at −3.59 eV, so neither is given as a value.", "The highest energy at which Rb 4p holds most of the states is −11.44 eV, with no empty range between that and the next filled states.", "The remaining notes are on the crystal's structure and ground state.", "The ground state's band edges weren't searched for again with spin–orbit coupling, so its gap with that may be too wide.", "In r²SCAN+rVV10, a gap as narrow as this crystal's is often half the real one, or less."]}, "run_times": {"this_property": ["Our DFT code, r²SCAN+rVV10 single point with density of states (18 atoms, 4×4×4 k-mesh, 392-point k-mesh for the density of states, spin-polarised): 6.2 min on 16 vCPUs (AMD EPYC)."]}}